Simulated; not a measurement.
{"formula": "Y2ScNi9", "space_group": "R-3m", "property": "electric field gradients and quadrupole couplings", "method": {"name": "r²SCAN", "program": "our DFT code", "known_error": "In our tests on 74 crystals, none a known magnet or with a U, 83 quadrupole couplings lay typically 10% from the measured ones, but small ones can be far off, and in four salts with nearly degenerate d orbitals Fe's Mössbauer splittings were mostly 1.6 to 3 times too large."}, "notes": ["The gradients are for atoms at rest. Vzz is the tensor's principal value of largest size. A coupling is the size of eQVzz/h, for the isotope's tabulated quadrupole moment Q (Stone, IAEA, INDC(NDS)-0833, 2021). A site's number counts its element's sites in the structure's order.", "The gradients are those of the magnetic state, whose order, uneven filling of the orbitals or slight distortion can give a site a gradient or an asymmetry that the structure's symmetry forbids. Where it makes a site's atoms differ, the largest is given. An NQR line leaves out the hyperfine field of that order, which would split it."], "caution": "Some of these results are doubtful; see the notes after them.", "values": {"sites": {"Y": {"Vzz_1e21_V_per_m2": -0.18, "asymmetry": 0.0}, "Sc": {"Vzz_1e21_V_per_m2": 3.52, "asymmetry": 0.0, "Vzz_axis": "along c", "isotope": "45Sc", "quadrupole_coupling_size_MHz": 18.7, "highest_NQR_line_MHz": 4.02}, "Ni1": {"Vzz_1e21_V_per_m2": -3.08, "asymmetry": 0.0, "isotope": "61Ni", "quadrupole_coupling_size_MHz": 12.1, "highest_NQR_line_MHz": 6.04}, "Ni2": {"Vzz_1e21_V_per_m2": 1.61, "asymmetry": 0.0, "isotope": "61Ni", "quadrupole_coupling_size_MHz": 6.32, "highest_NQR_line_MHz": 3.16}, "Ni3": {"Vzz_1e21_V_per_m2": -2.75, "asymmetry": 0.28, "isotope": "61Ni", "quadrupole_coupling_size_MHz": 10.8, "highest_NQR_line_MHz": 5.45}}}, "structure": {"cell": {"a": 4.869, "c": 24.111}, "sites": [["Y", "6c", 0, 0, 0.1371], ["Sc", "3a", 0, 0, 0], ["Ni", "3b", 0, 0, 0.5], ["Ni", "6c", 0, 0, 0.3333], ["Ni", "18h", 0.1662, 0.8338, 0.2531]], "relaxed_in": "r²SCAN", "starting_structure": "a calculated one from the Alexandria database"}, "ground_state": {"method": "r²SCAN", "program": "our DFT code", "energy_above_hull_meV_per_atom": 47, "magnetic_order": "ferromagnetic", "kind_of_order_is_decided_in_this_method": false}, "notes_on_the_results": {"notes": ["The gradient at Ni1, Ni2 and Ni3 is less sure than the known error says. In our repeats of gradients over 0.3 × 10²¹ V/m² that passed our other checks, our DFT code's and VASP's sizes differed by over a quarter at 17 of 48 sites of Ni and 12 of 44 of Ir, against 4% of all others.", "At Y, Ni1, Ni2 and Ni3, a coarser mesh of k-points may change the gradient by up to a quarter, or by 0.04 × 10²¹ V/m² where it is small.", "The remaining notes are on the crystal's structure and ground state.", "The magnetic order is undecided, since the lowest states are too close to rank with confidence. DFT often gives a metal weak moments that the real one lacks, so this one's may not be real."]}, "run_times": {"this_property": ["Our DFT code, r²SCAN single point with electric field gradients, 2 runs (12 atoms, spin-polarised): 24 s (500 k-points) and 33 s (1,323 k-points) on 16 vCPUs (AMD EPYC)."]}}